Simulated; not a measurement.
{"formula": "Pu7AsCl12", "space_group": "R-3", "property": "plasma frequency and Fermi velocity", "method": {"name": "r²SCAN+U (U = 1 eV on Pu)", "program": "The DFT code and BoltzTraP2 26.3.1", "known_error": "In our tests on 28 metals, its plasma frequencies missed the measured ones by 13% in the median and were mostly too high, most of all in the magnets Fe and FeSn, at 1.7 and 2.6 times the measured."}, "notes": ["BoltzTraP2 interpolated the bands from 172 irreducible k-points. The sums over the Fermi surface are at 300 K, without spin–orbit coupling. The plasma frequency is Drude's, unscreened. All electrons are taken to have one mean free path λ, which isn't calculated. Correlations that make electrons heavier are left out.", "In reality an actinide's 5f bands are much changed by spin–orbit coupling and by correlation, which are left out, so these figures are only a rough guide wherever those bands reach the Fermi level.", "These figures depend on the U, and this method can leave a real Mott insulator metallic.", "These are the figures of the magnetic order that is given, and can change much with that order.", "The remaining notes are on the crystal's structure and ground state.", "The ground state's moments on plutonium are the spins alone, without the orbital moments that spin–orbit coupling brings. The real moments on plutonium, and their order, may be quite different, and in many such metals they vanish.", "r²SCAN+U can choose the wrong magnetic order, or give one to a crystal that really has none."], "caution": "The crystal's structure or ground state is in some doubt; see the notes after the results.", "structure": {"cell": {"a": 14.917, "c": 10.36}, "sites": [["Pu", "3a", 0, 0, 0], ["Pu", "18f", 0.0362, 0.1771, 0.3376], ["As", "3b", 0, 0, 0.5], ["Cl", "18f", 0.0279, 0.5797, 0.1548], ["Cl", "18f", 0.0353, 0.1642, 0.8263]], "relaxed_in": "r²SCAN+U (U = 1 eV on Pu)", "starting_structure": "a calculated one from the Alexandria database"}, "values": {"plasma_frequency_eV": 0.23, "rms_fermi_velocity_1e5_m_per_s": 0.52, "resistivity_times_mean_free_path_1e-16_ohm_m2": 531, "lowest_plasma_frequency_eV": 0.22, "highest_plasma_frequency_eV": 0.24, "resistivity_times_mean_free_path_along_best_axis_1e-16_ohm_m2": 456, "resistivity_times_mean_free_path_along_worst_axis_1e-16_ohm_m2": 578, "spin_polarisation_of_current_percent": 100}, "ground_state": {"method": "r²SCAN+U", "program": "dft", "energy_above_hull_meV_per_atom": 36, "magnetic_order": "ferromagnetic"}, "notes_on_the_results": {"notes": ["The plasma frequency is 0.22 eV in the ab plane and 0.24 along c, with a root mean square of 0.23.", "The resistivity times λ is 578 × 10⁻¹⁶ Ω m² in the ab plane and 456 along c, with a harmonic mean of 531.", "The mean plasma frequency is 0.23 eV for the majority spin and 0.00 eV for the minority spin, which add in squares. In these sums the two spins have 0.24 and 0.00 states per eV and atom. With one relaxation time, the current's spin polarisation is 100%, in favour of the majority spin.", "The remaining notes are on the crystal's structure and ground state.", "The lowest calculated mixture of competing phases rests on the fitted energy of Pu, with which that metal's compounds can be off by 1 eV for each of its atoms. Alloys and other metal-rich compounds of Pu are left out in r²SCAN+U, and one of them might lower the mixture.", "The crystal comes out as a metal with its U, which suits insulators: a U favours moments, and an order of charges or orbitals that would open a gap can be missed.", "Spin–orbit coupling takes the ground state's density of states at the Fermi level from 0.37 to 0.73 per eV per atom. So large a change may come from a sharp peak, and is then unreliable."]}, "run_times": {"this_property": ["r²SCAN+U single point with band energies, 5 runs (20 atoms, 160 k-points, spin-polarised): from 4.4 min (bands at 23 k-points) to 15 min (bands at 320 k-points) on 16 vCPUs (Intel Xeon), summing to 46 min.", "BoltzTraP2, band interpolation and Boltzmann transport, 3 runs (20 atoms, 11 bands): from 3 s (23 irreducible k-points) to 3 s (172 irreducible k-points) on 4 vCPUs (AMD EPYC), summing to 9 s.", "Together these used 12 vCPU-hours."]}}